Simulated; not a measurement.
{"material": "amorphous Si₀.₉Be₀.₁O₁.₉ on 4H-SiC", "family": "amorphous insulators on GaN and silicon carbide", "design": {"channel": "4H-SiC", "host": "Si", "guest": "Be", "share": 0.1, "nitrogen": 0}, "what": "one cell of amorphous Si₀.₉Be₀.₁O₁.₉", "formula": "Be4O76Si36", "method": "Quenched from the melt with the learned potential PET-MAD, which also gave the vibrations, and relaxed with its cell in r²SCAN (our DFT code). The gap with vibrations is from one snapshot, so its difference from the gap at rest is noisy. A gap is at Γ. It passes over one filled level for every 20 anions, and up to as many empty ones that are spread over fewer than ten atoms. The optical permittivity is from r²SCAN in VASP.", "check_against_measurements": {"summary": "Barriers for holes were compared with 18 photoemission values from three groups, mostly of simple oxides on GaN. A change of insulator within one group's values was 0.63 eV off, against 1.03 eV for predicting no change, but among the metal oxides alone it was hardly better than predicting no change. Barriers for electrons failed the same check (1.6 eV off, no better than no change), and oxynitrides, the interface's own dipole and the other properties are unchecked.", "properties": {"barrier for holes": {"bar": "missed, with an error in a change of 0.63 eV, where 0.5 was allowed and predicting no change gives 1.03", "least_change_taken_as_resolved": "0.65 eV"}}, "failed": {"barrier for electrons": "an error in a change of 1.63 eV, against a bar of 0.50 and 1.60 for predicting no change"}}, "known_limit": "Against 12 measured cases on GaN and SiC, ten of this method's conduction edges were within about 0.8 eV, as often high as low. MgO's was about 3 eV too low, and that of an oxide of Al and Ti 1.5 eV too high. So a change in the barrier for electrons between insulators was no better than predicting none.", "caveats": ["By our own rule, a cell is partly crystallised if its cations' strongest Bragg peak is over half a perfect crystal's. Glassy ones have 0.15 to 0.4 of it, and some lie between.", "The hybrid's gaps of these glasses can miss those of real films by about 2 eV either way. Silica's is 9.9 eV against a measured 8.9 (Afanas'ev and Stesmans, 2000), and MgO's barriers on GaN are 2.3 eV for holes and 0.1 for electrons, against a measured 1.2 and 2.8 (Supardan and colleagues, 2019)."], "quench_ps": 13.8, "partly_crystallised": false, "density_g_cm3": 2.163, "optical_permittivity_zz": 2.122, "gap_ev": {"r2scan": 6.174, "hse06": 7.281, "dielectric_dependent_pbe0": 10.351, "dielectric_dependent_pbe0_with_vibrations": 10.062}, "cations": {"Be": {"anions_around": 2.75, "median_bond_angstrom": 1.498}, "Si": {"anions_around": 4.0, "median_bond_angstrom": 1.619}}, "largest_force_left_ev_angstrom": 0.051, "structure_from_learned_potential": {"lattice_angstrom": [[11.988, 0.0, 0.0], [0.0, 11.988, 0.0], [0.0, 0.0, 11.988]], "sites_fractional": [["O", 0.1767, 0.8665, 0.7067], ["Be", 0.702, 0.8284, 0.7642], ["O", 0.7608, 0.4168, 0.9412], ["O", 0.9573, 0.4594, 0.5491], ["Si", 0.9481, 0.2194, 0.8139], ["O", 0.9256, 0.9176, 0.7668], ["Si", 0.8824, 0.8146, 0.2491], ["O", 0.8225, 0.7238, 0.7778], ["Si", 0.5011, 0.6184, 0.0211], ["O", 0.3446, 0.342, 0.5562], ["O", 0.2506, 0.2195, 0.7089], ["Si", 0.889, 0.4415, 0.9064], ["O", 0.2311, 0.2172, 0.9405], ["Si", 0.4519, 0.8146, 0.4111], ["O", 0.6048, 0.1498, 0.118], ["O", 0.4133, 0.9454, 0.4203], ["Si", 0.3567, 0.6578, 0.5837], ["Si", 0.513, 0.2653, 0.8351], ["O", 0.4643, 0.2293, 0.7156], ["Si", 0.2061, 0.8465, 0.1521], ["O", 0.0921, 0.1186, 0.3487], ["O", 0.0683, 0.1597, 0.8091], ["O", 0.3141, 0.9114, 0.111], ["O", 0.9516, 0.3217, 0.9035], ["O", 0.6146, 0.6007, 0.2787], ["Si", 0.7942, 0.0153, 0.3602], ["O", 0.4393, 0.6885, 0.689], ["O", 0.18, 0.2968, 0.2712], ["Si", 0.1137, 0.782, 0.3691], ["O", 0.5701, 0.8003, 0.4735], ["O", 0.7918, 0.3575, 0.5291], ["Si", 0.9314, 0.5174, 0.1296], ["O", 0.3605, 0.7481, 0.4835], ["O", 0.3893, 0.543, 0.5239], ["O", 0.6506, 0.3088, 0.2659], ["O", 0.3554, 0.4084, 0.3406], ["O", 0.9193, 0.2561, 0.3207], ["Si", 0.75, 0.606, 0.2852], ["Si", 0.4559, 0.7489, 0.81], ["O", 0.2221, 0.4978, 0.194], ["O", 0.3833, 0.1358, 0.5364], ["Si", 0.4305, 0.0103, 0.5394], ["Si", 0.1575, 0.6123, 0.2132], ["O", 0.4359, 0.6629, 0.9128], ["Be", 0.3182, 0.0355, 0.1131], ["Si", 0.1405, 0.1724, 0.2326], ["Si", 0.9272, 0.2614, 0.1855], ["O", 0.7334, 0.9284, 0.8563], ["O", 0.0269, 0.5928, 0.184], ["O", 0.5621, 0.0007, 0.5679], ["O", 0.677, 0.5681, 0.8023], ["Si", 0.6484, 0.4653, 0.8861], ["O", 0.9404, 0.5281, 0.9951], ["O", 0.7803, 0.579, 0.6075], ["Si", 0.9207, 0.3284, 0.5757], ["Si", 0.9803, 0.169, 0.4044], ["O", 0.8096, 0.5524, 0.1767], ["O", 0.9944, 0.7723, 0.913], ["O", 0.1588, 0.6559, 0.3422], ["O", 0.7321, 0.9357, 0.4451], ["Si", 0.6939, 0.197, 0.2074], ["Si", 0.1377, 0.7638, 0.6282], ["O", 0.0327, 0.1856, 0.1487], ["Si", 0.3601, 0.2318, 0.6293], ["Si", 0.9817, 0.8532, 0.0234], ["O", 0.7925, 0.5375, 0.3943], ["O", 0.0023, 0.24, 0.5162], ["O", 0.5678, 0.508, 0.9835], ["O", 0.0989, 0.8885, 0.0776], ["O", 0.2542, 0.0346, 0.8215], ["O", 0.4355, 0.5917, 0.1395], ["O", 0.3629, 0.8453, 0.8263], ["O", 0.7041, 0.8459, 0.6425], ["Si", 0.2764, 0.3822, 0.2337], ["Si", 0.2891, 0.9265, 0.749], ["O", 0.3341, 0.3249, 0.1227], ["O", 0.1827, 0.8655, 0.287], ["O", 0.8449, 0.9433, 0.2578], ["O", 0.9143, 0.9635, 0.9811], ["O", 0.9515, 0.388, 0.1535], ["Si", 0.202, 0.1593, 0.8202], ["O", 0.8942, 0.0704, 0.432], ["Si", 0.9482, 0.7855, 0.7861], ["Be", 0.6165, 0.9022, 0.9108], ["O", 0.5794, 0.7135, 0.0867], ["Si", 0.8561, 0.9881, 0.8615], ["O", 0.2095, 0.7106, 0.136], ["Si", 0.7939, 0.594, 0.7402], ["O", 0.5716, 0.161, 0.898], ["O", 0.1194, 0.8059, 0.5015], ["O", 0.5374, 0.3944, 0.4557], ["O", 0.7812, 0.7362, 0.2907], ["Si", 0.4071, 0.422, 0.4666], ["O", 0.4208, 0.3098, 0.9239], ["O", 0.7114, 0.106, 0.3061], ["Si", 0.3414, 0.2477, 0.0134], ["O", 0.9088, 0.7902, 0.1185], ["O", 0.9125, 0.2829, 0.701], ["O", 0.8881, 0.509, 0.7879], ["O", 0.5955, 0.3675, 0.8115], ["Si", 0.5413, 0.0959, 0.0136], ["O", 0.8578, 0.1211, 0.8387], ["O", 0.5805, 0.8041, 0.8276], ["Be", 0.6087, 0.3537, 0.3687], ["O", 0.8093, 0.2172, 0.1379], ["O", 0.0214, 0.7269, 0.6893], ["Si", 0.6446, 0.8951, 0.5373], ["O", 0.229, 0.6637, 0.6308], ["O", 0.404, 0.123, 0.0415], ["O", 0.2378, 0.1083, 0.1734], ["Si", 0.5238, 0.6737, 0.2081], ["O", 0.3618, 0.9519, 0.6394], ["O", 0.9843, 0.791, 0.3327], ["Si", 0.8267, 0.4915, 0.5151], ["O", 0.5565, 0.9667, 0.9971], ["O", 0.4633, 0.7659, 0.2851]]}, "structure_after_r2scan": {"lattice_angstrom": [[12.241, 0.064, -0.014], [0.064, 12.173, -0.17], [-0.014, -0.17, 11.663]], "sites_fractional": [["O", 0.1761, 0.861, 0.728], ["Be", 0.6872, 0.8526, 0.7667], ["O", 0.7573, 0.4221, 0.9455], ["O", 0.956, 0.4402, 0.5453], ["Si", 0.9449, 0.2094, 0.8162], ["O", 0.9204, 0.9019, 0.7694], ["Si", 0.8837, 0.811, 0.2587], ["O", 0.8329, 0.705, 0.7744], ["Si", 0.5049, 0.6222, 0.0156], ["O", 0.3422, 0.3439, 0.5604], ["O", 0.2474, 0.2167, 0.7066], ["Si", 0.8831, 0.4325, 0.9044], ["O", 0.2338, 0.2272, 0.9406], ["Si", 0.4583, 0.8169, 0.4109], ["O", 0.6032, 0.1734, 0.1088], ["O", 0.4128, 0.9433, 0.4193], ["Si", 0.3617, 0.6625, 0.5828], ["Si", 0.5138, 0.26, 0.8334], ["O", 0.4589, 0.2293, 0.7123], ["Si", 0.2088, 0.8443, 0.1534], ["O", 0.0883, 0.1172, 0.334], ["O", 0.0684, 0.163, 0.8107], ["O", 0.3098, 0.912, 0.1081], ["O", 0.9387, 0.3114, 0.9091], ["O", 0.6273, 0.6066, 0.2775], ["Si", 0.7831, 0.0196, 0.3533], ["O", 0.4432, 0.7024, 0.6876], ["O", 0.1769, 0.2981, 0.269], ["Si", 0.1162, 0.7914, 0.3739], ["O", 0.5733, 0.8103, 0.4782], ["O", 0.7909, 0.3456, 0.5264], ["Si", 0.9372, 0.519, 0.1264], ["O", 0.3707, 0.7429, 0.4755], ["O", 0.3923, 0.5425, 0.5332], ["O", 0.6605, 0.3188, 0.268], ["O", 0.3497, 0.409, 0.3463], ["O", 0.9168, 0.2503, 0.3156], ["Si", 0.7599, 0.6002, 0.285], ["Si", 0.4578, 0.7631, 0.8124], ["O", 0.221, 0.4997, 0.1998], ["O", 0.3759, 0.1361, 0.5302], ["Si", 0.4174, 0.011, 0.542], ["Si", 0.1582, 0.6151, 0.2139], ["O", 0.4377, 0.6764, 0.913], ["Be", 0.3136, 0.0349, 0.106], ["Si", 0.1367, 0.1771, 0.221], ["Si", 0.9268, 0.268, 0.1787], ["O", 0.7345, 0.9285, 0.8701], ["O", 0.0316, 0.5958, 0.1776], ["O", 0.5417, 0.9998, 0.5887], ["O", 0.6784, 0.5581, 0.7927], ["Si", 0.648, 0.461, 0.88], ["O", 0.9452, 0.5182, 0.9884], ["O", 0.7843, 0.5684, 0.5978], ["Si", 0.9166, 0.3137, 0.5745], ["Si", 0.9769, 0.1602, 0.3944], ["O", 0.8161, 0.5588, 0.1665], ["O", 0.9956, 0.7629, 0.9158], ["O", 0.151, 0.6634, 0.3458], ["O", 0.7071, 0.9716, 0.4494], ["Si", 0.6984, 0.2103, 0.1978], ["Si", 0.1429, 0.7655, 0.6355], ["O", 0.0313, 0.1953, 0.1352], ["Si", 0.3546, 0.2321, 0.6273], ["Si", 0.9836, 0.8445, 0.0291], ["O", 0.7966, 0.5154, 0.3834], ["O", 0.9977, 0.2248, 0.5145], ["O", 0.5606, 0.5096, 0.97], ["O", 0.0988, 0.8807, 0.0829], ["O", 0.2487, 0.04, 0.8299], ["O", 0.4462, 0.5978, 0.1392], ["O", 0.3706, 0.8624, 0.8292], ["O", 0.7071, 0.8674, 0.6451], ["Si", 0.2714, 0.3835, 0.2375], ["Si", 0.2836, 0.9317, 0.7557], ["O", 0.3351, 0.3266, 0.1274], ["O", 0.1904, 0.8664, 0.2923], ["O", 0.8197, 0.9269, 0.2597], ["O", 0.9178, 0.9542, 0.9892], ["O", 0.9536, 0.3947, 0.1641], ["Si", 0.1992, 0.1635, 0.8215], ["O", 0.8926, 0.0631, 0.4166], ["Si", 0.9485, 0.7721, 0.7859], ["Be", 0.6214, 0.9033, 0.9303], ["O", 0.5897, 0.7114, 0.0804], ["Si", 0.8593, 0.9779, 0.8679], ["O", 0.2143, 0.7092, 0.1378], ["Si", 0.796, 0.5817, 0.7351], ["O", 0.5641, 0.1491, 0.888], ["O", 0.1274, 0.8161, 0.5099], ["O", 0.5325, 0.3919, 0.4593], ["O", 0.8031, 0.7221, 0.3127], ["Si", 0.4054, 0.4219, 0.4726], ["O", 0.4271, 0.3059, 0.9287], ["O", 0.7168, 0.1126, 0.287], ["Si", 0.3439, 0.2478, 0.0154], ["O", 0.9119, 0.7839, 0.125], ["O", 0.9043, 0.2674, 0.701], ["O", 0.8821, 0.4895, 0.7799], ["O", 0.6005, 0.3552, 0.8115], ["Si", 0.5395, 0.1004, 0.0142], ["O", 0.865, 0.1073, 0.842], ["O", 0.5801, 0.8159, 0.8328], ["Be", 0.6088, 0.3554, 0.3726], ["O", 0.8102, 0.2307, 0.1249], ["O", 0.0288, 0.7213, 0.6876], ["Si", 0.6361, 0.9117, 0.5435], ["O", 0.2368, 0.6704, 0.63], ["O", 0.4038, 0.1234, 0.0418], ["O", 0.2317, 0.1129, 0.1577], ["Si", 0.5374, 0.6763, 0.2059], ["O", 0.3367, 0.9576, 0.6339], ["O", 0.9902, 0.8143, 0.3392], ["Si", 0.8297, 0.4749, 0.5085], ["O", 0.5617, 0.9727, 0.0154], ["O", 0.4787, 0.7722, 0.2809]]}, "run_times": ["r²SCAN and HSE06 on the channel's crystal in our DFT code (8 atoms): 8 s on 16 vCPUs (Intel Xeon).", "melt, quench and vibrations of the glass with PET-MAD, 6 runs (116 atoms): 2,391 to 2,605 s each on 4 vCPUs (AMD EPYC).", "r²SCAN relaxation of the glass in our DFT code, 6 runs (116 atoms): 122 to 390 s each on 16 vCPUs (AMD EPYC, Intel Xeon).", "levels of the glass in our DFT code, once with HSE06 and twice with dielectric-dependent PBE0, 6 runs (116 atoms): 245 to 318 s each on 16 vCPUs (AMD EPYC, Intel Xeon).", "melt and quench of the insulator on the channel with PET-MAD, 10 runs (290 atoms): 1,322 to 1,901 s each on 16 vCPUs (AMD EPYC).", "r²SCAN relaxation of the stack in our DFT code, 10 runs (386 atoms): 154 to 470 s each on 16 vCPUs (Intel Xeon)."]}